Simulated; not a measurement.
{"formula": "Ti3Ir2Zn3", "space_group": "P-62m", "property": "relaxed structure and formation energy", "method": {"name": "r²SCAN", "program": "dft", "known_error": "On alloys and other crystals with few anions or none in our tests, it missed measured formation enthalpies by 0.05 eV per atom and volumes by 1.5% on average. Its competing phases and elements may have used any of our builds. Put on one zero, their energies agreed within 0.13 meV per atom in nine of ten, but about one magnetic run in fifty ended in another state."}, "notes": ["A learned potential took the relaxation's first steps, and DFT finished it. No distortion of lower symmetry was looked for, except any that an order of spins or orbitals brings, so the crystal may be unstable against one.", "The values with spin–orbit coupling rest on a further run, with no atom moved. All the others leave it out.", "The hull is built from a list of measured and predicted phases of these elements, in the same method. Most of those were relaxed by a learned potential and then loosely by DFT, which in a few left the potential's cell as it was.", "In our tests the cohesive energies of 22 transition metals missed by 0.4 eV per atom on average, and a compound carries its elements' errors in proportion.", "The states at the Fermi level are averaged over about 0.1 eV.", "The formation energy is relative to ω-Ti (lower in r²SCAN than its usual form), fcc Ir and hcp Zn.", "Our list of phases has no other structure of this formula, so none was compared."], "values": {"formation_energy_eV_per_atom": -0.563, "energy_above_hull_meV_per_atom": 51, "cohesive_energy_eV_per_atom": 4.65, "band_gap_eV": 0.0, "states_at_fermi_level_per_eV_per_atom": 0.56, "unenhanced_sommerfeld_coefficient_mJ_per_K2_per_mol_of_atoms": 1.32, "density_g_per_cm3": 9.61, "volume_Å3_per_atom": 15.63, "magnetic_order": "none", "formation_energy_with_spin_orbit_eV_per_atom": -0.561, "band_gap_with_spin_orbit_eV": 0.0, "states_at_fermi_level_with_spin_orbit_per_eV_per_atom": 0.55, "dimensions_of_bonding": 3, "is_polar": false, "nearest_neighbours_Å": {"Ti–Ir": 2.57, "Zn–Zn": 2.7}, "neighbours": {"Ti": "4 Ir at 2.57 Å, 6 Zn (4 at 2.91 and 2 at 2.94 Å) and 2 Ti at 2.95 Å", "Ir": "6 Ti at 2.57 Å, 3 Zn at 2.80 Å and 2 Ir at 2.95 Å", "Zn": "4 Zn (2 at 2.70 and 2 at 2.95 Å), 2 Ir at 2.80 Å and 6 Ti (4 at 2.91 and 2 at 2.94 Å)"}, "lowest_mixture_of_other_formulas": [{"formula": "TiZn2", "space_group": "P6_3/mmc", "share_of_atoms": 0.375, "formation_energy_eV_per_atom": -0.29, "structure_is_from": "the Materials Project"}, {"formula": "TiIrZn", "space_group": "P-3m1", "share_of_atoms": 0.375, "formation_energy_eV_per_atom": -0.708, "structure_is_from": "OQMD"}, {"formula": "TiIr", "space_group": "Cmmm", "share_of_atoms": 0.25, "formation_energy_eV_per_atom": -0.957, "structure_is_from": "OQMD"}], "energy_above_that_mixture_meV_per_atom": 51}, "structure": {"cell": {"a": 6.997, "c": 2.95}, "sites": [["Ti", "3f", 0.4135, 0, 0], ["Ir", "2d", "1/3", "2/3", 0.5], ["Zn", "3g", 0.7769, 0, 0.5]], "relaxed_in": "r²SCAN", "before_relaxation": {"source": "a calculated one from the Alexandria database", "space_group": "P-62m", "cell": {"a": 7.067, "c": 2.952}, "sites": [["Ti", "3f", 0.4127, 0, 0], ["Ir", "2d", "1/3", "2/3", 0.5], ["Zn", "3g", 0.7758, 0, 0.5]]}}, "notes_on_the_results": {"notes": ["No lower state came from starting with parallel or opposed spins."]}, "run_times": {"relaxation_and_ground_state": ["The learned potential PET-MAD, first guess at the structure, which DFT may not use (8 atoms): 12 s on 4 vCPUs (AMD EPYC).", "r²SCAN single point, 9 runs: from 11 s (8 atoms, 300 k-points, light settings) to 31 s (16 atoms, 150 k-points, spin-polarised, light settings) on 4 vCPUs (AMD EPYC), summing to 2.8 min.", "r²SCAN single point, 3 runs (16 atoms, 216 k-points, spin-polarised, light settings): 23 to 26 s each on 16 vCPUs (AMD EPYC), summing to 74 s.", "r²SCAN relaxation (8 atoms, 351 k-points, 6 steps): 21 s on 4 vCPUs (AMD EPYC).", "r²SCAN relaxation (8 atoms, 833 k-points, 5 steps): 13 s on 16 vCPUs (AMD EPYC).", "r²SCAN single point with band energies (8 atoms, 468 k-points, bands at 176 k-points): 38 s on 4 vCPUs (AMD EPYC).", "r²SCAN single point with density of states (8 atoms, 250 k-points, 2,000-point k-mesh for the density of states): 24 s on 4 vCPUs (AMD EPYC).", "r²SCAN+SOC single point with density of states (8 atoms, 250 k-points, 2,000-point k-mesh for the density of states): 23 s on 16 vCPUs (AMD EPYC).", "Together these used 47 vCPU-minutes."]}}